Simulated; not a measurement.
{"formula": "Ca2Zn3Ga4Ge", "space_group": "P-4m2", "property": "Bader charges", "method": {"name": "r²SCAN, with Bader's analysis of the density", "program": "our DFT code", "known_error": "In our tests on over 100 crystals, our DFT code's and VASP's mean charges of an element differed by 0.01 e in the median, and by about 0.3 e at most, in perchlorates, where our DFT code's match a calculation with all the electrons."}, "notes": ["Sites are numbered by element in the order of the structure's list, and are given only where an element's atoms differ by 0.05 e or more.", "A Bader charge is not an oxidation state: in a salt it's usually smaller, and in an alloy it also counts how the atoms share the space.", "Our own script averages the atoms' charges, and gives any maximum of the density on a bond between two like atoms of a non-metal or metalloid to those atoms.", "Electrons between the atoms, as in an electride, count as an atom's unless the density has a maximum there."], "structure": {"cell": {"a": 4.161, "c": 10.999}, "sites": [["Ca", "2g", 0, 0.5, 0.257], ["Zn", "1a", 0, 0, 0], ["Zn", "2g", 0, 0.5, 0.6358], ["Ga", "1c", 0.5, 0.5, 0.5], ["Ga", "1d", 0, 0, 0.5], ["Ga", "2g", 0, 0.5, 0.8579], ["Ge", "1b", 0.5, 0.5, 0]], "relaxed_in": "r²SCAN", "starting_structure": "a calculated one from the Alexandria database"}, "values": {"mean_charges_e": {"Ca": 1.39, "Zn": -0.3, "Ga": -0.34, "Ge": -0.53}, "charges_of_unlike_sites_e": {"Zn1": -0.07, "Zn2": -0.42, "Ga1": -0.27, "Ga2": -0.27, "Ga3": -0.41}, "mean_basin_volumes_Å3": {"Ca": 14.5, "Zn": 18.6, "Ga": 20.8, "Ge": 22.8}}, "ground_state": {"method": "r²SCAN", "program": "our DFT code", "energy_above_hull_meV_per_atom": 52, "magnetic_order": "none"}, "run_times": {"this_property": ["Our DFT code, r²SCAN single point with Bader charges (10 atoms, 432 k-points): 32 s on 4 vCPUs (AMD EPYC)."]}}